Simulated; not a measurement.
{"material": "amorphous SiO₂/largely crystalline HfO₂ with an oxide layer of 50% Sr and 50% Zr", "family": "dipole layers between amorphous silica and largely crystalline hafnia", "design": {"dopant": "Zr", "codopant": "Sr", "share": 50}, "added_cations_1e14_per_cm2": {"Sr": 3.63, "Zr": 3.63}, "method": "Learned potentials made this structure. NEP89 quenched the two films, and PET-MAD relaxed them, and then, with every mass set to 25 u, melted the middle of the stack at 5000 K, held it at 3200 K for 4.5 ps, cooled it to 1400 K in 9 ps and then to 100 K, and relaxed it. r²SCAN at 500 eV (PAW, Γ point, dipole correction) then relaxed it for up to 12 steps, towards 0.12 eV/Å. Atoms tagged 0 stayed where the potentials put them, and those tagged 2 moved as one body. The undoped stacks' and crystalline oxides' values were calculated beforehand in the DFT code, with the same PAW files. A threshold shift is the vacuum step of a blank, which is the same stack with a layer of HfO₂, less this stack's.", "check_against_measurements": "This method missed its check: for six elements, differences between mean shifts were 0.32 V off, where 0.25 was allowed and predicting no change gives 0.44. That supports a large change's direction, and not its size. The other quantities are unchecked. Measured with Sr alone, in other stacks: the most negative of five caps of unknown dose (Kirsch et al., Applied Physics Letters, 2008), whose shifts were 0.25 to 0.6 V in size (Sivasubramani et al., VLSI Symposium 2007). No measured shift was compared for Zr.", "limits": "There is no silicon channel, gate metal or fixed charge, and the layer was put at the interface by hand. The potentials have no explicit long-range electrostatics. PET-MAD's energies favour large dipoles more than r²SCAN's do, so it probably exaggerates differences between layers. The slab's free faces can set its gap. The melt's height is fixed by an assumed volume for each oxide, which the added thickness mostly repeats.", "note": "This is one small glass. Its step scatters from glass to glass by 0.6 to 1.2 V, depending on the layer, so only the mean of many is a prediction. A state's shares are as the DFT code divides it among the atoms, and another division would give other shares.", "zero_of_the_shifts": "The blank only adds HfO₂ to HfO₂, which should shift nothing, yet its vacuum step lies 0.26 ± 0.05 V from that of the stack with no layer, for an unknown cause. So the zero of these shifts is unsure by about that much, and those from the blank were mostly more negative than the measured ones.", "threshold_shift_of_all_cells_V": {"mean": -0.602, "standard_error": 0.078, "cells": 128, "mean_from_the_stack_with_no_layer": -0.338}, "r2SCAN": {"vacuum_step_hafnia_less_silica_eV": -1.302, "slab_gap_eV": 3.755, "highest_filled_state_shares": {"O": 0.93, "Si": 0.05, "Hf": 0.01, "Zr": 0.0, "Sr": 0.01}, "lowest_empty_state_shares": {"O": 0.39, "Si": 0.0, "Hf": 0.5, "Zr": 0.11, "Sr": 0.0}, "threshold_shift_V": -0.527, "largest_force_left_eV_per_angstrom": 0.102, "dopants": {"Sr": {"effective_coordination_number": 5.33, "oxygen_bond_angstrom": 2.533, "share_of_its_oxygens_on_Si": 0.64, "share_of_its_oxygens_on_Hf": 0.36}, "Zr": {"effective_coordination_number": 4.88, "oxygen_bond_angstrom": 2.049, "share_of_its_oxygens_on_Si": 0.4, "share_of_its_oxygens_on_Hf": 0.6}}, "Si_O_Si_bridges": 41, "oxygens_on_one_Si": 14, "O_O_bonds": 0}, "structure_from_the_learned_potentials": {"cell_angstrom": [10.5, 10.5, 29.0], "elements": "O O Si O O Si O O O O Si Si O Si O O Si Si Si O Si O O O Si Si O O O O Si Si O O O O Si O O O O O Si O Si Si O Si O O O O Si O O O O O O O O Si O Si Si Si O O Si O O O O O Hf O O O O O O Hf Hf Hf Hf O Hf Hf O O O O O O O Hf O Hf O O O O O O Hf O Hf Hf O O Hf O Hf O O O O O Hf Hf Hf O O Hf O O O Hf O O O Hf Hf O O Hf O O O O Hf Hf O O O O O O O Zr O Sr Sr Zr O Zr Sr Zr O Sr O O O O", "tags": "10011100110111100111001010010100011010000001010000110001011001111111010121122121211112211111222221211221122211222122111111112222111221221211222211111111111111111111", "positions_angstrom": [[0.75, 5.674, 11.284], [4.109, 6.675, 7.347], [1.584, 4.051, 7.87], [0.063, 3.14, 11.021], [6.307, 6.199, 11.444], [1.294, 4.231, 10.954], [2.352, 7.379, 5.593], [8.678, 5.124, 7.487], [4.717, 0.823, 10.504], [8.546, 3.35, 9.493], [1.629, 8.667, 6.314], [7.406, 5.543, 12.498], [1.592, 5.121, 14.11], [2.206, 8.954, 9.376], [5.407, 10.26, 13.173], [1.655, 8.47, 7.94], [7.398, 9.168, 8.403], [1.016, 6.488, 14.771], [8.437, 1.106, 13.105], [4.118, 4.656, 13.306], [3.836, 0.393, 6.172], [2.869, 3.189, 7.402], [0.434, 7.437, 13.586], [0.127, 3.354, 7.706], [2.65, 4.023, 13.629], [7.943, 5.652, 6.123], [7.91, 9.407, 5.303], [10.143, 9.609, 11.163], [6.96, 10.434, 7.483], [3.871, 9.056, 9.429], [5.672, 6.67, 7.766], [6.789, 10.482, 5.862], [5.194, 10.15, 5.622], [2.128, 0.146, 9.54], [3.069, 10.465, 12.285], [5.534, 3.272, 6.528], [8.547, 9.339, 11.215], [0.074, 8.82, 5.826], [6.182, 8.06, 8.462], [6.534, 6.389, 6.435], [7.602, 4.289, 5.25], [2.514, 9.981, 5.92], [3.943, 3.288, 6.172], [10.454, 6.087, 15.934], [9.007, 8.393, 6.029], [4.477, 0.682, 12.185], [3.984, 0.674, 7.777], [2.973, 6.073, 6.341], [8.116, 2.613, 7.153], [3.692, 1.853, 5.418], [2.199, 3.504, 12.118], [1.879, 4.155, 9.467], [9.042, 3.619, 8.001], [3.614, 4.779, 5.518], [7.008, 1.477, 5.218], [3.967, 6.27, 10.383], [8.846, 6.849, 5.476], [1.747, 8.145, 10.658], [8.597, 4.836, 11.615], [8.65, 8.45, 7.627], [5.913, 5.393, 8.734], [3.802, 0.212, 9.315], [8.394, 2.157, 11.87], [8.962, 3.401, 11.032], [5.194, 3.711, 12.494], [5.306, 5.457, 10.291], [7.925, 10.212, 12.436], [5.216, 3.926, 10.886], [7.038, 2.917, 5.987], [7.727, 9.719, 9.865], [1.665, 5.462, 7.092], [4.821, 2.165, 12.778], [0.426, 5.979, 23.776], [8.971, 4.511, 17.825], [2.603, 3.961, 19.59], [8.066, 7.72, 21.767], [5.346, 0.725, 21.962], [5.548, 9.306, 16.298], [8.11, 2.468, 23.722], [3.969, 9.401, 20.077], [0.421, 2.479, 23.781], [4.977, 9.657, 18.228], [2.576, 7.799, 19.667], [10.275, 5.982, 17.95], [7.346, 8.261, 16.61], [0.419, 9.482, 23.782], [6.818, 4.219, 23.349], [8.092, 0.97, 19.654], [6.426, 8.249, 18.503], [3.779, 0.826, 18.126], [2.955, 10.476, 15.573], [7.577, 1.665, 14.37], [8.066, 4.217, 21.764], [8.11, 9.465, 23.728], [5.345, 4.224, 21.959], [1.568, 7.73, 23.353], [0.096, 0.727, 21.965], [2.425, 0.705, 19.705], [2.816, 7.736, 21.766], [4.061, 2.436, 20.124], [6.418, 0.509, 18.526], [8.066, 0.716, 21.769], [5.345, 7.728, 21.961], [9.206, 2.544, 20.116], [5.306, 2.372, 18.332], [0.094, 7.729, 21.966], [4.23, 2.475, 22.248], [6.817, 7.72, 23.352], [9.173, 0.5, 17.916], [1.059, 7.747, 18.229], [1.566, 0.729, 23.356], [8.115, 5.964, 23.722], [9.481, 2.474, 22.251], [6.666, 6.556, 16.235], [5.669, 2.473, 23.776], [2.862, 9.481, 23.727], [6.698, 5.849, 19.748], [1.344, 5.194, 18.741], [7.845, 4.177, 19.47], [10.391, 9.424, 18.555], [2.137, 8.956, 16.471], [1.446, 2.372, 19.642], [7.947, 6.272, 13.766], [2.675, 1.794, 16.358], [2.817, 4.228, 21.763], [2.867, 5.98, 23.717], [2.864, 2.483, 23.725], [9.483, 5.974, 22.25], [3.536, 8.176, 17.856], [8.958, 9.494, 20.093], [3.626, 6.036, 20.0], [9.479, 9.476, 22.254], [6.815, 0.72, 23.354], [0.123, 9.341, 16.231], [5.673, 5.973, 23.773], [4.234, 5.976, 22.245], [7.893, 9.891, 15.509], [0.095, 4.224, 21.965], [3.516, 3.473, 17.782], [1.269, 9.454, 20.151], [1.571, 4.227, 23.351], [4.229, 9.477, 22.252], [5.668, 9.473, 23.78], [2.816, 0.734, 21.77], [0.69, 1.847, 16.189], [8.94, 7.797, 17.957], [6.731, 2.516, 19.852], [9.921, 0.892, 13.739], [5.212, 1.734, 16.22], [7.828, 7.444, 19.761], [6.615, 4.172, 13.118], [4.133, 8.003, 11.87], [4.993, 5.903, 17.824], [6.045, 0.392, 15.03], [2.774, 2.83, 14.68], [0.072, 7.492, 11.678], [7.78, 4.6, 15.534], [9.749, 0.558, 15.82], [9.326, 6.038, 20.014], [1.041, 0.94, 11.832], [2.277, 7.322, 15.373], [6.411, 3.947, 17.815], [8.591, 7.728, 11.389], [1.542, 10.487, 17.949]]}, "structure_after_r2SCAN": {"cell_angstrom": [10.5, 10.5, 29.0], "elements": "O O Si O O Si O O O O Si Si O Si O O Si Si Si O Si O O O Si Si O O O O Si Si O O O O Si O O O O O Si O Si Si O Si O O O O Si O O O O O O O O Si O Si Si Si O O Si O O O O O Hf O O O O O O Hf Hf Hf Hf O Hf Hf O O O O O O O Hf O Hf O O O O O O Hf O Hf Hf O O Hf O Hf O O O O O Hf Hf Hf O O Hf O O O Hf O O O Hf Hf O O Hf O O O O Hf Hf O O O O O O O Zr O Sr Sr Zr O Zr Sr Zr O Sr O O O O", "tags": "10011100110111100111001010010100011010000001010000110001011001111111010121122121211112211111222221211221122211222122111111112222111221221211222211111111111111111111", "positions_angstrom": [[0.786, 5.686, 11.241], [4.109, 6.675, 7.347], [1.584, 4.051, 7.87], [0.044, 3.189, 11.049], [6.277, 6.209, 11.423], [1.308, 4.235, 10.924], [2.352, 7.379, 5.593], [8.678, 5.124, 7.487], [4.714, 0.838, 10.45], [8.543, 3.418, 9.502], [1.629, 8.667, 6.314], [7.38, 5.612, 12.495], [1.522, 4.966, 13.96], [2.182, 8.961, 9.379], [5.356, 10.135, 13.035], [1.655, 8.47, 7.94], [7.398, 9.168, 8.403], [0.95, 6.318, 14.648], [8.384, 1.17, 13.064], [4.121, 4.541, 13.34], [3.836, 0.393, 6.172], [2.869, 3.189, 7.402], [0.375, 7.335, 13.513], [0.127, 3.354, 7.706], [2.634, 3.899, 13.533], [7.943, 5.652, 6.123], [7.91, 9.407, 5.303], [10.096, 9.602, 11.162], [6.96, 10.434, 7.483], [3.844, 9.051, 9.443], [5.672, 6.67, 7.766], [6.789, 10.482, 5.862], [5.194, 10.15, 5.622], [2.105, 0.152, 9.504], [3.028, 10.522, 12.218], [5.534, 3.272, 6.528], [8.499, 9.362, 11.219], [0.074, 8.82, 5.826], [6.182, 8.06, 8.462], [6.534, 6.389, 6.435], [7.602, 4.289, 5.25], [2.514, 9.981, 5.92], [3.943, 3.288, 6.172], [10.376, 5.894, 15.779], [9.007, 8.393, 6.029], [4.472, 0.655, 12.106], [3.984, 0.674, 7.777], [2.973, 6.073, 6.341], [8.116, 2.613, 7.153], [3.692, 1.853, 5.418], [2.276, 3.45, 11.986], [1.885, 4.145, 9.448], [9.042, 3.619, 8.001], [3.614, 4.779, 5.518], [7.008, 1.477, 5.218], [3.934, 6.257, 10.382], [8.846, 6.849, 5.476], [1.701, 8.169, 10.663], [8.613, 4.931, 11.631], [8.65, 8.45, 7.627], [5.913, 5.393, 8.734], [3.779, 0.202, 9.297], [8.332, 2.257, 11.866], [8.951, 3.485, 11.042], [5.213, 3.668, 12.466], [5.28, 5.46, 10.282], [7.863, 10.29, 12.386], [5.195, 3.924, 10.869], [7.038, 2.917, 5.987], [7.72, 9.74, 9.852], [1.665, 5.462, 7.092], [4.927, 2.095, 12.746], [0.204, 5.818, 23.575], [8.799, 4.347, 17.636], [2.398, 3.787, 19.403], [7.844, 7.56, 21.566], [5.123, 0.564, 21.761], [5.418, 9.168, 16.061], [7.888, 2.308, 23.52], [3.788, 9.256, 19.866], [0.198, 2.318, 23.58], [4.812, 9.504, 17.983], [2.407, 7.64, 19.468], [10.095, 5.818, 17.774], [7.185, 8.066, 16.363], [0.196, 9.321, 23.581], [6.596, 4.059, 23.148], [7.9, 0.814, 19.465], [6.283, 8.142, 18.272], [3.61, 0.679, 17.932], [2.794, 10.298, 15.404], [7.528, 1.666, 14.361], [7.844, 4.057, 21.562], [7.888, 9.304, 23.526], [5.123, 4.064, 21.758], [1.346, 7.57, 23.152], [-0.127, 0.566, 21.764], [2.246, 0.528, 19.509], [2.594, 7.575, 21.565], [3.861, 2.269, 19.936], [6.237, 0.373, 18.33], [7.844, 0.556, 21.568], [5.123, 7.567, 21.76], [9.003, 2.387, 19.915], [5.13, 2.221, 18.172], [-0.129, 7.569, 21.765], [4.008, 2.315, 22.047], [6.594, 7.56, 23.151], [9.038, 0.363, 17.766], [0.885, 7.574, 18.047], [1.344, 0.569, 23.155], [7.893, 5.804, 23.521], [9.259, 2.313, 22.049], [6.428, 6.377, 16.073], [5.447, 2.312, 23.575], [2.639, 9.32, 23.525], [6.491, 5.706, 19.512], [1.14, 5.047, 18.618], [7.645, 4.028, 19.279], [10.207, 9.241, 18.387], [1.949, 8.795, 16.293], [1.264, 2.191, 19.429], [7.863, 6.318, 13.8], [2.557, 1.622, 16.196], [2.595, 4.067, 21.562], [2.644, 5.819, 23.516], [2.642, 2.322, 23.524], [9.261, 5.813, 22.049], [3.371, 8.028, 17.659], [8.749, 9.322, 19.898], [3.444, 5.886, 19.808], [9.257, 9.316, 22.052], [6.593, 0.559, 23.152], [-0.051, 9.192, 16.056], [5.451, 5.813, 23.572], [4.011, 5.816, 22.043], [7.775, 9.792, 15.368], [-0.127, 4.064, 21.764], [3.344, 3.339, 17.601], [1.062, 9.286, 19.978], [1.349, 4.066, 23.15], [4.007, 9.316, 22.05], [5.446, 9.312, 23.578], [2.594, 0.573, 21.568], [0.588, 1.734, 16.098], [8.764, 7.614, 17.741], [6.535, 2.371, 19.684], [9.867, 0.918, 13.664], [5.056, 1.586, 16.055], [7.623, 7.29, 19.552], [6.625, 4.186, 13.06], [4.011, 7.977, 11.919], [4.736, 5.712, 17.578], [5.978, 0.302, 14.883], [2.676, 2.649, 14.507], [0.004, 7.468, 11.618], [7.594, 4.392, 15.435], [9.632, 0.458, 15.721], [9.116, 5.881, 19.82], [0.998, 0.951, 11.776], [2.221, 7.119, 15.257], [6.239, 3.784, 17.624], [8.509, 7.755, 11.423], [1.389, 10.275, 17.776]]}, "run_times": ["melt and quench of 2 cells with the learned potential PET-MAD, 64 runs (164 atoms): 3,184 to 4,962 s each on 4 vCPUs (AMD EPYC, Intel Xeon).", "r²SCAN relaxation, 128 runs (164 atoms): 120 to 1,260 s each on 16 vCPUs (AMD EPYC, Intel Xeon).", "HSE06 single point, 4 runs (164 atoms): 461 to 1,024 s each on 16 vCPUs (AMD EPYC, Intel Xeon)."]}